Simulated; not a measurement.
{"formula": "Sr(VO)2(PO4)2", "space_group": "Fdd2", "property": "relaxed structure and formation energy", "method": {"name": "r²SCAN+U (U = 1 eV on V)", "program": "dft", "known_error": "On oxides and halides with a U in our tests, it missed measured formation enthalpies by 0.03 eV per atom and volumes by 1% on average. Its competing phases and elements may have used any of our builds. Put on one zero, their energies agreed within 0.13 meV per atom in nine of ten, but about one magnetic run in fifty ended in another state."}, "notes": ["DFT took every step of the relaxation. No distortion of lower symmetry was looked for, except any that an order of spins or orbitals brings, so the crystal may be unstable against one.", "The hull is built from a list of measured and predicted phases of these elements, in the same method. Most of those were relaxed by a learned potential and then loosely by DFT, which in a few left the potential's cell as it was.", "The energies of the metals with a U, and of O₂, F₂ and Cl₂, each have a shift that is fitted to measured formation enthalpies.", "A label such as O1 counts that element's sites, in the structure's order.", "The formation energy is relative to fcc Sr (ferromagnetic in r²SCAN, unlike the real metal; the moments lower that metal by about 8 meV per Sr atom), V's fitted energy, black P (measured enthalpies usually start from red P or else from white P, which lies higher) and O₂'s fitted energy.", "Our list of phases has no other structure of this formula, so none was compared.", "In our tests on six oxides and oxyhalides of Ti or V with one d electron, the gap in r²SCAN with a U was 0.1 to 0.7 eV too narrow in three, but about 0.8 too wide in the three whose measured gaps are only 0.1 to 0.2 eV.", "r²SCAN+U can choose the wrong magnetic order, or give one to a crystal that really has none.", "A U can give moments to a compound with one d electron that really has none, as it does the metal SrVO₃, and VO₂, whose ions really pair."], "caution": "Some of these results are doubtful; see the notes after them.", "structure": {"cell": {"a": 11.894, "b": 15.987, "c": 7.257}, "sites": [["Sr", "8a", 0, 0, 0], ["V", "16b", 0.1108, 0.1185, 0.6052], ["P", "16b", 0.0001, 0.2094, 0.9949], ["O", "16b", 0.002, 0.084, 0.4934], ["O", "16b", 0.0102, 0.151, 0.8274], ["O", "16b", 0.0132, 0.3469, 0.6659], ["O", "16b", 0.103, 0.2324, 0.485], ["O", "16b", 0.1055, 0.2654, 0.0053]], "relaxed_in": "r²SCAN+U (U = 1 eV on V)", "before_relaxation": {"source": "a measured one from the Crystallography Open Database", "space_group": "Fdd2", "cell": {"a": 11.992, "b": 15.932, "c": 7.222}, "sites": [["Sr", "8a", 0, 0, 0], ["V", "16b", 0.1111, 0.1186, 0.6023], ["P", "16b", 0.0004, 0.2092, 0.9914], ["O", "16b", 0.0034, 0.0825, 0.491], ["O", "16b", 0.0112, 0.1519, 0.825], ["O", "16b", 0.0131, 0.3484, 0.665], ["O", "16b", 0.1022, 0.2332, 0.481], ["O", "16b", 0.1042, 0.2659, 0.003]]}}, "values": {"formation_energy_eV_per_atom": -2.733, "energy_above_hull_meV_per_atom": 0, "band_gap_eV": 1.64, "gap_is_direct": false, "least_direct_gap_eV": 1.65, "density_g_per_cm3": 3.96, "volume_Å3_per_atom": 11.5, "magnetic_order": "ferromagnetic", "kind_of_order_is_decided_in_this_method": false, "net_moment_μB_per_formula_unit": 2.0, "dimensions_of_bonding": 3, "is_polar": true, "nearest_neighbours_Å": {"P–O": 1.54, "V–O": 1.62, "Sr–O": 2.46}, "neighbours": {"Sr": "8 O at 2.46 to 2.73 Å", "V": "6 O (1 at 1.62 and 5 at 2.02 to 2.10 Å) [VO₆ octahedron, uneven bonds, angles 78 to 101°]", "P": "4 O at 1.54 Å", "O1": "2 V at 1.62 and 2.10 Å (139° apart)", "O2, O3, O4 and O5": "1 P at 1.54 Å, 1 V at 2.02 to 2.07 Å (P–O–V 124 to 144°) and 1 Sr at 2.46 to 2.73 Å"}, "shortest_distances_of_other_pairs_Å": {"V–V": 3.49, "Sr–V": 3.68}, "lowest_mixture_of_other_formulas": [{"formula": "SrV(PO4)2", "space_group": "C2/m", "share_of_atoms": 0.8, "formation_energy_eV_per_atom": -2.797, "structure_is_from": "OQMD"}, {"formula": "VO2", "space_group": "P2_1/c", "share_of_atoms": 0.2, "formation_energy_eV_per_atom": -2.465, "structure_is_from": "our own calculations"}], "energy_above_that_mixture_meV_per_atom": -3}, "measured": ["Measured at 293 K: a = 11.992 Å, b = 15.932 Å and c = 7.222 Å (Berrah et al., Acta Crystallographica C, 1999; COD 2008259). The relaxed volume is the same. In the measured cell, the relaxed fractional coordinates put every atom within 0.03 Å of its measured place.", "The measured magnetic order is antiferromagnetic, down to 0.4 K, from heat capacity in magnetic fields, on a polycrystal (Nath et al., arXiv:0804.4667, 2008).", "The measured Néel temperature is 1.9 K, by heat capacity, on a polycrystal (Nath et al., arXiv:0804.4667, 2008).", "A real order can be non-collinear, or repeat over a longer distance than any of the few arrangements that are calculated.", "Measured: volume 11.50 Å³/atom (293 K, diffraction)."], "notes_on_the_results": {"notes": ["Another state ties with parallel spins, which are shown by convention.", "Through its 8 O, Sr shares edges with 4 V and 2 P, and corners with 4 P. Through its 6 O, V shares edges with 2 Sr, and corners with 2 V (V–O–V 139°) and 4 P. Through its 4 O, P shares an edge with 1 Sr, and corners with 2 Sr and 4 V.", "The relaxed crystal is itself among the listed phases, one from the Materials Project, and the Materials Project or the COD lists a sample in its space group.", "The magnetic order is undecided, since the lowest states are too close to rank with confidence.", "The gap depends on the order: in r²SCAN+U and on the same k-points, another state, with opposed spins and no net moment, has a gap that is 0.12 eV wider.", "Occupations of the d shells' natural orbitals, out of 1 for each spin, with U = 1 eV on V: V, majority 0.99, 0.37, 0.29, 0.28, 0.22 and minority 0.31, 0.22, 0.21, 0.20, 0.07.", "The electrons with a U may settle in several states, and this is the lowest that a search found in this cell.", "The band gap is indirect, from Γ to the zone-boundary point k = (0.5, 0.5, 0.5). Both edges of the gap belong to the majority spin. The least direct gap within one spin lies at Γ. Here k is in the reciprocal axes of the conventional cell."]}, "run_times": {"relaxation_and_ground_state": ["The learned potential PET-OMat, first guess at the structure, which DFT may not use (30 atoms): 13 s on 4 vCPUs (AMD EPYC).", "r²SCAN+U single point, 12 runs (30 atoms): from 18 s (32 k-points, light settings) to 67 s (32 k-points, spin-polarised) on 4 vCPUs, summing to 6.2 min.", "r²SCAN+U single point, 24 runs (spin-polarised): from 13 s (30 atoms, 32 k-points, light settings) to 73 s (30 atoms, 135 k-points) on 16 vCPUs, summing to 11 min.", "r²SCAN+U search for the lowest filling of the orbitals, 4 runs (30 atoms, 12 k-points, spin-polarised, light settings): 23 to 74 s each on 4 vCPUs (AMD EPYC), summing to 3.2 min.", "r²SCAN+U relaxation, 3 runs (30 atoms, spin-polarised): from 19 s (32 k-points, 3 steps) to 30 s (32 k-points, 7 steps) on 16 vCPUs (AMD EPYC), summing to 74 s.", "r²SCAN+U single point with band energies, 3 runs (30 atoms, 135 k-points, spin-polarised): from 32 s (bands at 17 k-points) to 69 s (bands at 66 k-points) on 16 vCPUs, summing to 2.7 min.", "Together these used 4.7 vCPU-hours."]}}